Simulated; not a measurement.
{"formula": "VCo4Ga5", "space_group": "P4/mmm", "property": "magnetic moments under pressure", "method": {"name": "r²SCAN, from cells of slightly less and more volume with the shape and atoms relaxed, at 0 K", "program": "dft", "known_error": "In our tests of r²SCAN on three strongly magnetic metals, the net moment's fall with pressure was within 12% of the measured one in two of them, but three times too small in YFe₂, and in 29 crystals whose d ln m/d ln V was 1 or more, another meta-GGA found no magnetic order in half, and typically differed by a factor of two in the rest."}, "notes": ["The remaining notes are on the crystal's structure and ground state.", "r²SCAN puts the magnetic metals Cr, Fe and Co too low in energy beside many of their compounds, so one that has been made can seem unstable, most of all where that element is among its competing phases.", "r²SCAN can give a metal moments that are too large, or that the real one lacks, and can choose the wrong order."], "values": {"log_moment_slope_with_log_volume": 3.34, "hydrostatic_bulk_modulus_GPa": 156}, "structure": {"cell": {"a": 2.773, "c": 15.914}, "sites": [["V", "1a", 0, 0, 0], ["Co", "2g", 0, 0, 0.2179], ["Co", "2g", 0, 0, 0.4062], ["Ga", "1d", 0.5, 0.5, 0.5], ["Ga", "2h", 0.5, 0.5, 0.1212], ["Ga", "2h", 0.5, 0.5, 0.3111]], "relaxed_in": "r²SCAN", "starting_structure": "a calculated one from the Alexandria database"}, "ground_state": {"method": "r²SCAN", "program": "dft", "energy_above_hull_meV_per_atom": 58, "magnetic_order": "antiferromagnetic"}, "notes_on_the_results": {"notes": ["With 2% less and more volume (steps of 0.02 in ln V), and the shape and atoms relaxed, in the same magnetic order, the pressure changes by +3.27 and −2.96 GPa, which is a bulk modulus of 156 GPa. Each 1% of volume changes a by 0.29% and c by 0.42%.", "The integral of the spin density's size, which is 0.55 μB per atom, changes by −6.69% when squeezed and by +6.67% when stretched, so d ln m/d ln V is 3.34."]}, "run_times": {"this_property": ["r²SCAN relaxation in a fixed cell, 7 runs (20 atoms, 392 k-points, spin-polarised): from 30 s to 47 s (both of those: 3 steps) on 16 vCPUs (AMD EPYC), summing to 4.5 min."]}}